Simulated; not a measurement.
{"formula": "La3Al2VO9", "space_group": "C2/m", "property": "band gap", "method": {"name": "HSE06, without phonons or spin–orbit coupling", "program": "dft", "known_error": "In our tests on seven magnetic oxides of Ti or V, HSE06's gap was 0.9 to 2.2 eV wider than the measured one."}, "notes": ["Whether the gap is direct is judged in the zone of the magnetic cell, which is twice as large as the crystal's primitive cell and folds its bands.", "Excitations within a partly filled d shell can absorb light far below this gap.", "The remaining notes are on the crystal's structure and ground state.", "r²SCAN+U can choose the wrong magnetic order, or give one to a crystal that really has none.", "With a U, an order of the d orbitals can distort a crystal far more than it really does."], "structure": {"cell": {"a": 9.41, "b": 5.389, "c": 6.648, "beta": 90.85}, "sites": [["La", "2a", 0, 0, 0], ["La", "4i", 0.3326, 0, 0.6675], ["Al", "4i", 0.3343, 0, 0.1617], ["V", "2c", 0, 0, 0.5], ["O", "2b", 0, 0.5, 0], ["O", "4e", 0.25, 0.25, 0], ["O", "4i", 0.1765, 0, 0.3308], ["O", "8j", 0.0805, 0.2552, 0.6753]], "relaxed_in": "r²SCAN+U (U = 1 eV on V)", "starting_structure": "a calculated one from the Alexandria database"}, "values": {"band_gap_eV": 2.69, "gap_type": "indirect", "least_direct_gap_eV": 2.75, "sizes_of_the_largest_moments_within_atomic_spheres_μB": {"V": 1.46}}, "ground_state": {"method": "r²SCAN+U", "program": "dft", "energy_above_hull_meV_per_atom": 24, "band_gap_eV": 1.26, "magnetic_order": "antiferromagnetic"}, "notes_on_the_results": {"notes": ["The remaining notes are on the crystal's structure and ground state.", "The crystal's relaxation began in space group P-3m1 with 15 atoms in the primitive cell, and didn't keep that symmetry."]}, "run_times": {"this_property": ["HSE06 single point with band energies (30 atoms, 30 k-points, bands at 4 k-points, spin-polarised): 1.8 min on 16 vCPUs (AMD EPYC)."]}}